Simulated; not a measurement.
{"material": "amorphous Si₀.₈Zr₀.₂O₂ on monolayer WSe₂", "family": "amorphous insulators on monolayer channels", "design": {"channel": "WSe2", "host": "Si", "guest": "Zr", "share": 0.2, "nitrogen": 0}, "what": "one cell of amorphous Si₀.₈Zr₀.₂O₂", "formula": "Zr7O70Si28", "method": "Quenched from the melt with the learned potential PET-MAD, which also gave the vibrations, and relaxed with its cell in r²SCAN (our DFT code). The gap with vibrations is from one snapshot, so its difference from the gap at rest is noisy. A gap is at Γ. It passes over one filled level for every 20 anions, and up to as many empty ones that are spread over fewer than ten atoms. The optical permittivity is from r²SCAN in VASP.", "check_against_measurements": {"summary": "This method failed its check, against 20 barriers for holes by photoemission on MoS₂ and WS₂ of one or more layers. A change of insulator was 1.31 eV off (root mean square), where 0.5 was allowed and predicting no change gives 1.28. The values were 1.0 eV off, and the worst, one each of TiO₂ and ZnO, 2.5 eV. Three changes of channel on silica were 0.95 eV off, against 0.57. Six conduction edges by internal photoemission were from 0.4 eV too low to 1.4 eV too high. These figures are from before hydrogen was tethered to the anions in the melt. The channel's gap, which the barrier for electrons subtracts, is unchecked, as are the density, the permittivity and the bonds.", "properties": {}}, "caveats": ["By our own rule, a cell is partly crystallised if its cations' strongest Bragg peak is over half a perfect crystal's. Glassy ones have 0.15 to 0.4 of it, and some lie between.", "The hybrid's gaps of these glasses can miss those of real films by about 2 eV either way. Silica's is 9.9 eV against a measured 8.9 (Afanas'ev and Stesmans, 2000)."], "quench_ps": 13.8, "partly_crystallised": false, "density_g_cm3": 2.665, "optical_permittivity_zz": 2.448, "gap_ev": {"r2scan": 5.248, "hse06": 6.391, "dielectric_dependent_pbe0": 8.959, "dielectric_dependent_pbe0_with_vibrations": 9.114}, "cations": {"Si": {"anions_around": 4.0, "median_bond_angstrom": 1.619}, "Zr": {"anions_around": 5.0, "median_bond_angstrom": 2.015}}, "largest_force_left_ev_angstrom": 0.02, "structure_from_learned_potential": {"lattice_angstrom": [[11.638, 0.0, 0.0], [0.0, 11.638, 0.0], [0.0, 0.0, 11.638]], "sites_fractional": [["O", 0.008, 0.4287, 0.5279], ["Si", 0.3045, 0.5891, 0.4054], ["Si", 0.1226, 0.9158, 0.9383], ["O", 0.5963, 0.0899, 0.2907], ["Si", 0.2885, 0.0784, 0.8307], ["Si", 0.0034, 0.6101, 0.218], ["O", 0.9303, 0.914, 0.2399], ["O", 0.969, 0.8287, 0.6328], ["O", 0.8919, 0.691, 0.2361], ["O", 0.7013, 0.1775, 0.4637], ["O", 0.5695, 0.4095, 0.2637], ["O", 0.6124, 0.5064, 0.5598], ["O", 0.8589, 0.1804, 0.2861], ["Zr", 0.8179, 0.1649, 0.7627], ["O", 0.1085, 0.323, 0.3499], ["Zr", 0.0317, 0.116, 0.3741], ["Si", 0.7954, 0.7553, 0.9377], ["Si", 0.2541, 0.6719, 0.176], ["Si", 0.6277, 0.7694, 0.3626], ["Si", 0.1857, 0.1799, 0.6132], ["O", 0.6556, 0.1267, 0.7855], ["O", 0.2747, 0.7169, 0.4442], ["O", 0.5239, 0.5881, 0.8325], ["O", 0.3223, 0.7917, 0.1857], ["O", 0.6007, 0.977, 0.4991], ["Si", 0.5453, 0.6567, 0.9537], ["Si", 0.3036, 0.7088, 0.942], ["O", 0.1989, 0.0289, 0.9243], ["O", 0.5832, 0.8779, 0.7017], ["Zr", 0.6475, 0.4857, 0.3912], ["O", 0.3999, 0.4903, 0.6746], ["O", 0.2692, 0.6223, 0.0472], ["O", 0.4696, 0.1416, 0.4775], ["O", 0.9202, 0.1982, 0.89], ["O", 0.1175, 0.6881, 0.2002], ["Si", 0.9163, 0.9362, 0.1022], ["O", 0.3297, 0.9219, 0.3645], ["Si", 0.5906, 0.0948, 0.4278], ["Si", 0.5393, 0.8727, 0.5714], ["O", 0.7598, 0.4593, 0.0696], ["O", 0.8773, 0.0149, 0.7186], ["O", 0.1223, 0.3007, 0.9554], ["O", 0.6554, 0.6383, 0.3258], ["Si", 0.8336, 0.1891, 0.1419], ["Si", 0.9662, 0.3125, 0.5902], ["O", 0.4371, 0.7478, 0.9645], ["O", 0.4184, 0.9989, 0.1691], ["O", 0.4779, 0.27, 0.0684], ["O", 0.0452, 0.9314, 0.0523], ["Si", 0.3968, 0.536, 0.8056], ["O", 0.9767, 0.7755, 0.418], ["O", 0.0217, 0.5313, 0.3301], ["O", 0.2173, 0.0889, 0.7109], ["O", 0.5462, 0.5576, 0.0506], ["O", 0.8277, 0.8146, 0.8155], ["Si", 0.4773, 0.4813, 0.5623], ["O", 0.1637, 0.8815, 0.5237], ["Si", 0.8041, 0.2455, 0.4017], ["Si", 0.8846, 0.8046, 0.3164], ["O", 0.3247, 0.2564, 0.3541], ["O", 0.43, 0.5612, 0.4565], ["O", 0.9303, 0.4189, 0.9249], ["Si", 0.2923, 0.8505, 0.4782], ["O", 0.248, 0.3244, 0.1572], ["O", 0.1497, 0.1359, 0.2526], ["O", 0.2978, 0.2568, 0.5838], ["O", 0.8542, 0.3062, 0.6682], ["O", 0.9768, 0.5307, 0.1091], ["O", 0.037, 0.8973, 0.8323], ["O", 0.937, 0.2705, 0.0969], ["Si", 0.0247, 0.8675, 0.5121], ["Zr", 0.6001, 0.4008, 0.1022], ["Si", 0.0879, 0.447, 0.4148], ["O", 0.5936, 0.0164, 0.9992], ["O", 0.3338, 0.1974, 0.8808], ["O", 0.783, 0.379, 0.3851], ["O", 0.1486, 0.1244, 0.4927], ["O", 0.9718, 0.985, 0.4607], ["O", 0.3058, 0.5797, 0.267], ["O", 0.4743, 0.3563, 0.5], ["O", 0.2105, 0.8094, 0.943], ["O", 0.7531, 0.833, 0.3511], ["O", 0.8551, 0.0604, 0.0936], ["Si", 0.213, 0.2596, 0.2712], ["Si", 0.387, 0.2512, 0.477], ["Si", 0.9266, 0.8891, 0.75], ["Zr", 0.5653, 0.9909, 0.8327], ["O", 0.3611, 0.4388, 0.8963], ["O", 0.7026, 0.2292, 0.1201], ["O", 0.3971, 0.8705, 0.5685], ["O", 0.0749, 0.2554, 0.655], ["O", 0.4002, 0.9996, 0.8123], ["O", 0.5851, 0.764, 0.496], ["Si", 0.8755, 0.5101, 0.0147], ["Si", 0.9855, 0.2963, 0.9653], ["O", 0.9246, 0.2276, 0.479], ["O", 0.8552, 0.6316, 0.9489], ["Si", 0.4023, 0.8879, 0.2486], ["O", 0.6572, 0.7403, 0.9452], ["Zr", 0.292, 0.3169, 0.9897], ["Zr", 0.5421, 0.1131, 0.126], ["O", 0.2108, 0.4984, 0.4545], ["O", 0.5268, 0.8288, 0.2848], ["O", 0.3025, 0.6393, 0.8209], ["O", 0.8364, 0.8423, 0.0391]]}, "structure_after_r2scan": {"lattice_angstrom": [[11.228, -0.01, 0.054], [-0.01, 11.933, 0.181], [0.054, 0.181, 11.838]], "sites_fractional": [["O", 0.0046, 0.4268, 0.5301], ["Si", 0.3115, 0.5921, 0.4075], ["Si", 0.1202, 0.9061, 0.9253], ["O", 0.5942, 0.088, 0.2847], ["Si", 0.2977, 0.0767, 0.8415], ["Si", 0.998, 0.6083, 0.2235], ["O", 0.9324, 0.8987, 0.2287], ["O", 0.9447, 0.8448, 0.6223], ["O", 0.8813, 0.685, 0.2397], ["O", 0.6995, 0.1771, 0.4537], ["O", 0.5707, 0.4126, 0.2655], ["O", 0.6258, 0.5107, 0.5607], ["O", 0.867, 0.183, 0.2855], ["Zr", 0.8121, 0.1696, 0.7642], ["O", 0.1113, 0.3323, 0.3548], ["Zr", 0.0466, 0.1246, 0.3815], ["Si", 0.7971, 0.7543, 0.9414], ["Si", 0.2533, 0.675, 0.1776], ["Si", 0.6193, 0.7684, 0.3643], ["Si", 0.1902, 0.1866, 0.6198], ["O", 0.6465, 0.1255, 0.7858], ["O", 0.2916, 0.7145, 0.4538], ["O", 0.5243, 0.5808, 0.8322], ["O", 0.3161, 0.7961, 0.1767], ["O", 0.5984, 0.9808, 0.4918], ["Si", 0.5424, 0.6451, 0.9511], ["Si", 0.295, 0.6959, 0.9413], ["O", 0.2009, 0.0156, 0.9227], ["O", 0.5885, 0.8836, 0.6949], ["Zr", 0.6476, 0.4872, 0.3914], ["O", 0.4014, 0.4932, 0.6734], ["O", 0.2627, 0.6201, 0.0544], ["O", 0.4638, 0.1473, 0.4665], ["O", 0.9079, 0.2141, 0.8907], ["O", 0.1135, 0.6885, 0.2086], ["Si", 0.9083, 0.9315, 0.0979], ["O", 0.3149, 0.9156, 0.3589], ["Si", 0.5876, 0.0955, 0.419], ["Si", 0.5396, 0.8785, 0.5683], ["O", 0.7627, 0.4611, 0.0672], ["O", 0.8723, 0.0209, 0.73], ["O", 0.1285, 0.2884, 0.9505], ["O", 0.6468, 0.6403, 0.3316], ["Si", 0.8388, 0.1849, 0.1442], ["Si", 0.9607, 0.3106, 0.5876], ["O", 0.4326, 0.7355, 0.9575], ["O", 0.4134, 0.9983, 0.168], ["O", 0.4769, 0.2694, 0.077], ["O", 0.0329, 0.9211, 0.032], ["Si", 0.3948, 0.5271, 0.8051], ["O", 0.9672, 0.7756, 0.4173], ["O", 0.0119, 0.5314, 0.3361], ["O", 0.2314, 0.1116, 0.725], ["O", 0.5388, 0.5478, 0.0484], ["O", 0.8281, 0.8186, 0.8213], ["Si", 0.4878, 0.4795, 0.5673], ["O", 0.1565, 0.8694, 0.5245], ["Si", 0.8067, 0.2466, 0.3958], ["Si", 0.8794, 0.7993, 0.3107], ["O", 0.3379, 0.2932, 0.3547], ["O", 0.4385, 0.5477, 0.4537], ["O", 0.9455, 0.4267, 0.933], ["Si", 0.29, 0.8473, 0.4775], ["O", 0.2462, 0.3421, 0.156], ["O", 0.172, 0.1537, 0.2656], ["O", 0.2976, 0.2689, 0.578], ["O", 0.8415, 0.3042, 0.6608], ["O", 0.9809, 0.5303, 0.1178], ["O", 0.0467, 0.8955, 0.8105], ["O", 0.9439, 0.2656, 0.0955], ["Si", 0.014, 0.8689, 0.5039], ["Zr", 0.601, 0.3979, 0.1076], ["Si", 0.0857, 0.451, 0.4182], ["O", 0.5966, 0.0167, 0.9972], ["O", 0.3509, 0.1772, 0.9111], ["O", 0.7857, 0.3775, 0.3806], ["O", 0.154, 0.1204, 0.5089], ["O", 0.9766, 0.9855, 0.4405], ["O", 0.314, 0.5918, 0.2714], ["O", 0.4939, 0.3545, 0.5129], ["O", 0.2019, 0.7962, 0.9352], ["O", 0.7457, 0.8336, 0.3448], ["O", 0.8562, 0.0583, 0.0997], ["Si", 0.2225, 0.2813, 0.2747], ["Si", 0.3949, 0.2636, 0.4763], ["Si", 0.9219, 0.8943, 0.7455], ["Zr", 0.5742, 0.9813, 0.8336], ["O", 0.3648, 0.4219, 0.8876], ["O", 0.7045, 0.2275, 0.1214], ["O", 0.3928, 0.8799, 0.5659], ["O", 0.0698, 0.254, 0.6563], ["O", 0.4054, 0.9935, 0.812], ["O", 0.5801, 0.7695, 0.497], ["Si", 0.8845, 0.5141, 0.0182], ["Si", 0.9872, 0.2986, 0.9652], ["O", 0.9268, 0.2281, 0.4785], ["O", 0.8688, 0.638, 0.9565], ["Si", 0.3929, 0.8874, 0.2454], ["O", 0.6564, 0.7279, 0.9426], ["Zr", 0.2997, 0.3088, 0.9953], ["Zr", 0.5412, 0.1093, 0.1214], ["O", 0.2093, 0.5069, 0.4552], ["O", 0.5168, 0.8262, 0.2861], ["O", 0.2926, 0.6214, 0.8284], ["O", 0.8181, 0.8443, 0.04]]}, "run_times": ["r²SCAN and HSE06 on the channel in our DFT code, 2 runs (3 to 12 atoms): 24 to 45 s each on 16 vCPUs (AMD EPYC, Intel Xeon).", "melt, quench and vibrations of the glass with PET-MAD, 6 runs (105 atoms): 2,096 to 2,919 s each on 4 vCPUs (AMD EPYC).", "r²SCAN relaxation of the glass in our DFT code, 6 runs (105 atoms): 147 to 298 s each on 16 vCPUs (AMD EPYC, Intel Xeon).", "levels of the glass in our DFT code, once with HSE06 and twice with dielectric-dependent PBE0, 6 runs (105 atoms): 172 to 448 s each on 16 vCPUs (AMD EPYC, Intel Xeon).", "melt and quench of the film with PET-MAD, 16 runs (147 atoms): 1,331 to 2,833 s each on 4 vCPUs (AMD EPYC, Intel Xeon).", "relaxation of the sheet on the film with PET-MAD and D3, 16 runs (183 atoms): 484 to 774 s each on 4 vCPUs (AMD EPYC).", "r²SCAN+rVV10 relaxation of the stack in our DFT code, 16 runs (183 atoms): 76 to 252 s each on 16 vCPUs (AMD EPYC, Intel Xeon)."]}